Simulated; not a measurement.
{"formula": "AcZr2F11", "space_group": "Ibam", "property": "orbital make-up of the electronic states", "method": {"name": "r²SCAN, with Löwdin's projections of the states", "program": "our DFT code", "known_error": "In our tests on 61 crystals, our DFT code and VASP agreed within 0.05 eV on a centre and 1 point on a share nine times in ten, but another choice of orbitals often changes a share by 10 to 60% of itself, and typically moves a centre by 0.1 eV, or by 0.3 for an early metal's d and 0.7 for a metal's p."}, "notes": ["Our DFT code projects the states on free atoms' orbitals, made orthogonal by Löwdin's method, and our own script averages over energy, so counts and shares are approximate.", "A shell's centre is the mean energy of the middle 80% of its filled states, over all its element's atoms, and its marks are the means around their 10% and 90% points. Its count includes its share of the bonds, so a formally empty shell has one too.", "What a shell has below the lowest energy that is counted, as in the 2s bands of N, O and F, is left out, so its count can be short.", "Energies are from the valence-band top, and states are counted down to −12 eV. A shell may have gaps between its marks, so its centre is a mean and needn't be a level. Weight in a distant band can pull a mark far out, and the centre too.", "The shares of the highest filled and the lowest empty state are means over any states that are degenerate with them. Those within 0.3 eV can differ, since a flatter band nearby can outweigh that state.", "The rest of the states lies in shells that aren't named, such as most elements' outer s, or in no orbital, as between the atoms. Most metals' empty p shells aren't projected on, so their neighbours' counts and shares take in part of that weight.", "The d shell of Ac is wide enough to take in part of the neighbours' states, so its weight in the filled states can be too high.", "The f shell of Ac is empty in the free atom, so its count is mixed in from other states, and its weight in the filled states depends much on the projection.", "The values leave out spin–orbit coupling.", "The remaining notes are on the crystal's structure and ground state.", "The gap of a halide in r²SCAN is typically 25 to 35% too narrow, by our tests."], "structure": {"cell": {"a": 7.839, "b": 10.246, "c": 11.503}, "sites": [["Ac", "4a", 0, 0, 0.25], ["Zr", "8j", 0.1294, 0.32, 0], ["F", "4d", 0.5, 0, 0], ["F", "8j", 0.1319, 0.7202, 0], ["F", "16k", 0.1027, 0.1901, 0.1321], ["F", "16k", 0.2406, 0.0779, 0.3763]], "relaxed_in": "r²SCAN", "starting_structure": "a calculated one from the Alexandria database"}, "values": {"filled_shells": {"Ac 6d": {"electrons_per_atom": 0.8, "centre_eV": -2.09, "lower_mark_eV": -3.1, "upper_mark_eV": -0.9}, "Ac 5f": {"electrons_per_atom": 0.4, "centre_eV": -1.46, "lower_mark_eV": -2.8, "upper_mark_eV": -0.5}, "Zr 4d": {"electrons_per_atom": 1.4, "centre_eV": -2.75, "lower_mark_eV": -3.6, "upper_mark_eV": -1.6}, "F 2p": {"electrons_per_atom": 5.5, "centre_eV": -1.45, "lower_mark_eV": -3.1, "upper_mark_eV": -0.3}}, "shares_within_0.3_eV_of_the_valence_band_top_percent": {"F 2p": 99}, "shares_within_0.3_eV_of_the_conduction_band_bottom_percent": {"Zr 4d": 84, "F 2p": 10, "Ac 6d": 2, "the rest": 4}, "shares_of_the_highest_filled_state_percent": {"F 2p": 99, "the rest": 1}, "shares_of_the_lowest_empty_state_percent": {"Zr 4d": 86, "F 2p": 9, "Ac 5f": 1, "the rest": 4}}, "ground_state": {"method": "r²SCAN", "program": "our DFT code", "energy_above_hull_meV_per_atom": 11, "magnetic_order": "none"}, "run_times": {"this_property": ["Our DFT code, r²SCAN single point with density of states (28 atoms, 4×4×4 k-mesh, 9×9×9 k-mesh for the density of states): 2.8 min on 16 vCPUs (Intel Xeon)."]}}